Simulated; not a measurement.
{"formula": "K3YSb2O6", "space_group": "P-3m1", "property": "Mössbauer parameters", "of": {"nucleus": "121Sb"}, "method": {"name": "r²SCAN", "program": "dft", "known_error": "In our tests its isomer shifts missed 16 measured ones by 0.5 mm/s on average, and its quadrupole couplings missed 83 measured ones of various elements, three of them Sb's, by 10% in the median."}, "notes": ["The parameters are for atoms at rest. Velocities are for the γ ray of 37.13 keV. The coupling is eQVzz, for the ground level's tabulated quadrupole moment Q of −543 mb (Stone, IAEA, INDC(NDS)-0833, 2021).", "The isomer shift is against InSb, from the density at the nucleus by a straight line that is fitted to the measured shifts of 16 sites. In our tests that line put InSb itself at +0.47 mm/s, and not at zero. How well it ranks similar crystals hasn't been tested.", "Spin–orbit coupling is left out, which can move the gradients at and beside Sb. In our tests it moved some heavy elements' by next to nothing, and Bi's in Bi₂Se₃ by over half.", "The remaining notes are on the crystal's structure and ground state.", "The gap in r²SCAN is typically 20 to 30% too narrow, by our tests."], "structure": {"cell": {"a": 6.045, "c": 7.094}, "sites": [["K", "1a", 0, 0, 0], ["K", "2d", "1/3", "2/3", 0.3549], ["Y", "1b", 0, 0, 0.5], ["Sb", "2d", "1/3", "2/3", 0.8236], ["O", "6i", 0.1726, 0.8274, 0.6902]], "relaxed_in": "r²SCAN", "starting_structure": "a calculated one from the Alexandria database"}, "values": {"sites": {"Sb": {"isomer_shift_mm_per_s": 0.64, "quadrupole_coupling_mm_per_s": 13.91, "Vzz_1e21_V_per_m2": -31.7, "asymmetry": 0, "Vzz_axis": "along c"}}}, "ground_state": {"method": "r²SCAN", "program": "dft", "energy_above_hull_meV_per_atom": 0, "magnetic_order": "none"}, "notes_on_the_results": {"notes": ["By Löwdin's projections, Sb's valence shell holds 1.50 s and 2.22 p electrons, of which the p orbital along the axis of Vzz holds 1.02 electrons, and the two across it 0.60 each on average. These counts move charge from anions to cations, so they compare only between sites with like neighbours, and to about 0.03 electron. In our tests such counts followed large changes of a gradient, but not always those of about 10%. In a few test crystals an s electron was worth about −19 mm/s of shift, and a p electron +1."]}, "run_times": {"this_property": ["r²SCAN single point with electric field gradients (12 atoms, 180 k-points): 11 s on 4 vCPUs (Intel Xeon).", "r²SCAN single point (12 atoms, 180 k-points): 13 s on 4 vCPUs (Intel Xeon).", "Together these used 96 vCPU-seconds."]}}